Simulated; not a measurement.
{"formula": "Mg2Ag7Sn2Bi", "space_group": "Cmmm", "property": "plasma frequency and Fermi velocity", "method": {"name": "r²SCAN", "program": "The DFT code and BoltzTraP2 26.3.1", "known_error": "In our tests on 28 metals, its plasma frequencies missed the measured ones by 13% in the median and were mostly too high, most of all in the magnets Fe and FeSn, at 1.7 and 2.6 times the measured."}, "notes": ["BoltzTraP2 interpolated the bands from 2557 irreducible k-points. The sums over the Fermi surface are at 300 K, without spin–orbit coupling. The plasma frequency is Drude's, unscreened. All electrons are taken to have one mean free path λ, which isn't calculated. Correlations that make electrons heavier are left out.", "The remaining notes are on the crystal's structure and ground state.", "r²SCAN puts grey tin, the reference for Sn, about 0.1 eV per atom too far below white tin, the metal (against the real difference in Mehl et al., arXiv:2010.07168). So a metal's formation energy can be about 0.1 eV too high for each Sn atom, as our fit to measured intermetallics also finds, with a wide scatter. That changes its energy above the hull only where elemental Sn is a competing phase."], "structure": {"cell": {"a": 5.963, "b": 6.285, "c": 13.208}, "sites": [["Mg", "4k", 0, 0, 0.317], ["Ag", "2a", 0, 0, 0], ["Ag", "4h", 0.2441, 0, 0.5], ["Ag", "8m", 0.25, 0.25, 0.1676], ["Sn", "4l", 0, 0.5, 0.3161], ["Bi", "2b", 0.5, 0, 0]], "relaxed_in": "r²SCAN", "starting_structure": "a calculated one from the Alexandria database"}, "values": {"plasma_frequency_eV": 5.62, "rms_fermi_velocity_1e5_m_per_s": 8.69, "resistivity_times_mean_free_path_1e-16_ohm_m2": 14.6, "lowest_plasma_frequency_eV": 4.57, "highest_plasma_frequency_eV": 6.52, "resistivity_times_mean_free_path_along_best_axis_1e-16_ohm_m2": 11.2, "resistivity_times_mean_free_path_along_worst_axis_1e-16_ohm_m2": 21.1}, "ground_state": {"method": "r²SCAN", "program": "dft", "energy_above_hull_meV_per_atom": 111, "magnetic_order": "none"}, "notes_on_the_results": {"notes": ["The plasma frequency is 6.52 eV along a, 5.59 along b and 4.57 along c, with a root mean square of 5.62. On their own k-mesh, these sums have 0.33 states per eV and atom at the Fermi level.", "The resistivity times λ is 11.2 × 10⁻¹⁶ Ω m² along a, 14.7 along b and 21.1 along c, with a harmonic mean of 14.6."]}, "run_times": {"this_property": ["r²SCAN single point with band energies, 12 runs (12 atoms, 196 k-points): from 7 s (bands at 75 k-points) to 47 s (bands at 852 k-points) on 16 vCPUs, summing to 5.7 min.", "BoltzTraP2, band interpolation and Boltzmann transport, 5 runs (12 atoms): from 10 s (7 bands, 75 irreducible k-points) to 67 s (7 bands, 2,557 irreducible k-points) on 4 vCPUs (AMD EPYC), summing to 2.1 min.", "Together these used 99 vCPU-minutes."]}}